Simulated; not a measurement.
{"material": "amorphous Si₀.₆Al₀.₄N₁.₂ on Ga₂AsSb", "family": "amorphous insulators on silicon, germanium and other cubic channels", "design": {"channel": "Ga2AsSb", "host": "Si", "guest": "Al", "share": 0.4, "nitrogen": 1}, "what": "one cell of amorphous Si₀.₆Al₀.₄N₁.₂", "formula": "Al24N72Si36", "method": "Quenched from the melt with the learned potential PET-MAD, which also gave the vibrations, and relaxed with its cell in r²SCAN (our DFT code). The gap with vibrations is from one snapshot, so its difference from the gap at rest is noisy. A gap is at Γ. It passes over one filled level for every 20 anions, and up to as many empty ones that are spread over fewer than ten atoms. The optical permittivity is from r²SCAN in VASP.", "check_against_measurements": {"summary": "This method failed its check, against internal photoemission from one group on 12 channels and photoemission from seven groups on silicon. Between channels, a change in the insulator's conduction edge over the channel's valence edge was 0.68 eV off (root mean square), where 0.5 was allowed and predicting no change gives 0.70. A change of insulator was 0.69 eV off for electrons, against 0.64, and 0.87 for holes, against 0.92. Without silica, both were about twice as far off as predicting no change. Against internal photoemission, the conduction edges of insulators other than silica lay 0.5 eV too low on silicon, on average, and 0.5 eV too high on germanium. Barriers for holes were 0.7 eV too high on average, and Al₂O₃'s and HfO₂'s on silicon 0.9 to 2.3 eV too high. Nine of the alloy channels weren't compared, SiGe among them. The channel's gap, which the barrier for electrons subtracts, is unchecked, as are the density, the permittivity and the bonds.", "properties": {}}, "caveats": ["By our own rule, a cell is partly crystallised if its cations' strongest Bragg peak is over half a perfect crystal's. Glassy ones have 0.15 to 0.4 of it, and some lie between.", "The hybrid's gaps of these glasses can miss those of real films by about 2 eV either way. Silica's is 9.9 eV against a measured 8.9 (Afanas'ev and Stesmans, 2000)."], "quench_ps": 13.8, "partly_crystallised": false, "density_g_cm3": 2.69, "optical_permittivity_zz": 3.83, "gap_ev": {"r2scan": 2.954, "hse06": 3.804, "dielectric_dependent_pbe0": 4.636, "dielectric_dependent_pbe0_with_vibrations": 4.533}, "cations": {"Al": {"anions_around": 3.75, "median_bond_angstrom": 1.868}, "Si": {"anions_around": 3.917, "median_bond_angstrom": 1.733}}, "largest_force_left_ev_angstrom": 0.058, "structure_from_learned_potential": {"lattice_angstrom": [[11.793, 0.0, 0.0], [0.0, 11.793, 0.0], [0.0, 0.0, 11.793]], "sites_fractional": [["N", 0.4863, 0.5715, 0.6738], ["Al", 0.7234, 0.8921, 0.2359], ["Al", 0.3335, 0.0441, 0.4779], ["Si", 0.9546, 0.9731, 0.1352], ["N", 0.7053, 0.4643, 0.8539], ["N", 0.2632, 0.38, 0.1704], ["N", 0.8694, 0.2892, 0.172], ["N", 0.235, 0.6937, 0.2849], ["Al", 0.9772, 0.3376, 0.9224], ["N", 0.8224, 0.0181, 0.1936], ["Si", 0.1592, 0.3944, 0.2739], ["N", 0.7486, 0.6305, 0.9959], ["N", 0.6736, 0.6267, 0.363], ["Si", 0.2347, 0.8244, 0.8346], ["N", 0.594, 0.9897, 0.8869], ["N", 0.9751, 0.3053, 0.5456], ["Si", 0.696, 0.7532, 0.4376], ["Si", 0.4223, 0.413, 0.4017], ["Al", 0.9088, 0.924, 0.8623], ["N", 0.9137, 0.2735, 0.7841], ["N", 0.0429, 0.6682, 0.5832], ["N", 0.0778, 0.5021, 0.2207], ["Si", 0.9739, 0.5441, 0.8633], ["N", 0.058, 0.2689, 0.0286], ["N", 0.9108, 0.5156, 0.7326], ["Al", 0.3379, 0.6541, 0.3976], ["N", 0.8911, 0.5257, 0.4494], ["N", 0.8288, 0.7535, 0.502], ["Al", 0.0176, 0.7273, 0.7291], ["Si", 0.1539, 0.1396, 0.2501], ["Al", 0.913, 0.0561, 0.3222], ["Si", 0.5741, 0.6829, 0.6621], ["N", 0.8059, 0.7707, 0.2031], ["Si", 0.4983, 0.8712, 0.846], ["Si", 0.7673, 0.5153, 0.7269], ["N", 0.9297, 0.8632, 0.7148], ["Al", 0.7293, 0.6491, 0.1473], ["Si", 0.4433, 0.517, 0.8054], ["N", 0.6894, 0.4032, 0.08], ["Al", 0.1946, 0.332, 0.0375], ["N", 0.9943, 0.9029, 0.2611], ["N", 0.3694, 0.4175, 0.5331], ["Si", 0.6026, 0.9199, 0.0115], ["Al", 0.796, 0.8361, 0.6312], ["Si", 0.9204, 0.1269, 0.7523], ["N", 0.1676, 0.8182, 0.9597], ["N", 0.1636, 0.414, 0.418], ["Si", 0.6277, 0.3584, 0.7878], ["N", 0.3175, 0.9043, 0.1681], ["Al", 0.705, 0.0832, 0.5436], ["N", 0.9552, 0.8939, 0.009], ["N", 0.0233, 0.6958, 0.1304], ["N", 0.8246, 0.5314, 0.2117], ["Si", 0.7782, 0.3901, 0.1933], ["N", 0.6764, 0.2194, 0.7898], ["Al", 0.5014, 0.8981, 0.3835], ["Si", 0.715, 0.242, 0.3625], ["Al", 0.4157, 0.3143, 0.9355], ["Si", 0.7052, 0.0905, 0.1436], ["Si", 0.9403, 0.7688, 0.2417], ["N", 0.6914, 0.1555, 0.0169], ["Si", 0.9246, 0.1761, 0.5076], ["N", 0.5896, 0.7508, 0.5373], ["N", 0.623, 0.9646, 0.1383], ["N", 0.6573, 0.8771, 0.3701], ["N", 0.087, 0.2666, 0.2692], ["N", 0.835, 0.1686, 0.3942], ["N", 0.1737, 0.7742, 0.7231], ["N", 0.7237, 0.385, 0.3333], ["Al", 0.6109, 0.2718, 0.0906], ["Si", 0.2115, 0.4058, 0.7973], ["N", 0.6447, 0.1899, 0.2353], ["N", 0.3575, 0.8853, 0.8777], ["Si", 0.7843, 0.2697, 0.7002], ["N", 0.9879, 0.0412, 0.4717], ["Al", 0.6484, 0.6432, 0.8828], ["N", 0.1423, 0.872, 0.5217], ["N", 0.5252, 0.8093, 0.7245], ["N", 0.4971, 0.5954, 0.9134], ["N", 0.0497, 0.0778, 0.711], ["N", 0.995, 0.6846, 0.8828], ["N", 0.4586, 0.2767, 0.0753], ["N", 0.0058, 0.6946, 0.3469], ["N", 0.4451, 0.7571, 0.3219], ["N", 0.7024, 0.6519, 0.7283], ["Si", 0.995, 0.2396, 0.154], ["N", 0.4335, 0.0373, 0.3329], ["Si", 0.3534, 0.5421, 0.615], ["N", 0.6845, 0.9488, 0.6149], ["Si", 0.3223, 0.0244, 0.2426], ["Al", 0.5201, 0.1656, 0.3455], ["Si", 0.4897, 0.6716, 0.0378], ["N", 0.8339, 0.0558, 0.8461], ["N", 0.3037, 0.5094, 0.7528], ["N", 0.9096, 0.4723, 0.9816], ["Al", 0.1611, 0.1741, 0.6592], ["N", 0.5722, 0.6413, 0.1547], ["N", 0.2629, 0.1642, 0.5476], ["N", 0.8311, 0.1499, 0.6252], ["N", 0.4267, 0.2936, 0.3225], ["N", 0.2881, 0.6533, 0.5435], ["Si", 0.7779, 0.5199, 0.3577], ["Al", 0.2406, 0.325, 0.5297], ["Al", 0.0952, 0.9354, 0.3891], ["N", 0.2059, 0.0329, 0.3384], ["Si", 0.038, 0.7664, 0.9978], ["N", 0.3619, 0.7119, 0.0822], ["Al", 0.0343, 0.955, 0.6067], ["Al", 0.9579, 0.5345, 0.1272], ["Al", 0.3048, 0.8474, 0.0263], ["N", 0.7133, 0.3904, 0.6617], ["N", 0.2707, 0.3333, 0.9072], ["N", 0.6219, 0.1847, 0.4616], ["Si", 0.3649, 0.2791, 0.1866], ["Al", 0.0054, 0.3787, 0.6911], ["Si", 0.3405, 0.7661, 0.2143], ["N", 0.4915, 0.3761, 0.8186], ["Si", 0.1732, 0.74, 0.5787], ["N", 0.1636, 0.3312, 0.6785], ["Si", 0.5532, 0.8838, 0.5999], ["Si", 0.758, 0.4873, 0.9857], ["Si", 0.697, 0.1062, 0.8822], ["N", 0.4437, 0.5418, 0.3521], ["Al", 0.0076, 0.416, 0.4435], ["Si", 0.5387, 0.6356, 0.2942], ["N", 0.5574, 0.7939, 0.9654], ["N", 0.0259, 0.0946, 0.1803], ["Si", 0.1067, 0.6409, 0.253], ["Si", 0.9437, 0.6621, 0.477], ["N", 0.2841, 0.1517, 0.1785], ["N", 0.4462, 0.9438, 0.5288], ["N", 0.0786, 0.4432, 0.8464]]}, "structure_after_r2scan": {"lattice_angstrom": [[11.903, 0.06, 0.019], [0.06, 11.782, -0.189], [0.019, -0.189, 11.743]], "sites_fractional": [["N", 0.4814, 0.5734, 0.6701], ["Al", 0.7257, 0.8936, 0.2378], ["Al", 0.3461, 0.0497, 0.4846], ["Si", 0.9558, 0.9721, 0.1342], ["N", 0.7029, 0.461, 0.8547], ["N", 0.2661, 0.3792, 0.1775], ["N", 0.8729, 0.286, 0.1592], ["N", 0.2347, 0.6943, 0.2851], ["Al", 0.9792, 0.339, 0.926], ["N", 0.8247, 0.0184, 0.1937], ["Si", 0.1569, 0.3936, 0.2766], ["N", 0.7424, 0.6276, 0.9973], ["N", 0.6732, 0.6259, 0.3605], ["Si", 0.232, 0.8235, 0.8353], ["N", 0.5923, 0.9881, 0.8885], ["N", 0.9717, 0.3073, 0.5519], ["Si", 0.696, 0.7538, 0.4362], ["Si", 0.4226, 0.4134, 0.3992], ["Al", 0.9081, 0.923, 0.8627], ["N", 0.9136, 0.2717, 0.7889], ["N", 0.0411, 0.6676, 0.5808], ["N", 0.0817, 0.501, 0.2143], ["Si", 0.9693, 0.5446, 0.8627], ["N", 0.0663, 0.2731, 0.0267], ["N", 0.9071, 0.5106, 0.7331], ["Al", 0.3374, 0.6548, 0.3967], ["N", 0.8892, 0.5282, 0.4482], ["N", 0.8286, 0.7576, 0.4988], ["Al", 0.0162, 0.7286, 0.7272], ["Si", 0.1554, 0.1371, 0.2429], ["Al", 0.9159, 0.0566, 0.3224], ["Si", 0.5741, 0.6807, 0.6615], ["N", 0.8074, 0.7701, 0.2048], ["Si", 0.4956, 0.8684, 0.8507], ["Si", 0.7653, 0.5093, 0.7256], ["N", 0.9302, 0.8649, 0.713], ["Al", 0.7279, 0.6492, 0.1499], ["Si", 0.4404, 0.518, 0.8004], ["N", 0.6905, 0.399, 0.0794], ["Al", 0.1952, 0.3475, 0.0409], ["N", 0.9943, 0.9044, 0.2607], ["N", 0.3644, 0.4192, 0.5287], ["Si", 0.5991, 0.9229, 0.0149], ["Al", 0.8012, 0.8492, 0.6248], ["Si", 0.9214, 0.125, 0.7535], ["N", 0.1687, 0.8126, 0.9617], ["N", 0.1558, 0.4134, 0.4218], ["Si", 0.6248, 0.3547, 0.786], ["N", 0.3231, 0.9018, 0.1699], ["Al", 0.6959, 0.0874, 0.5562], ["N", 0.9564, 0.8922, 0.0072], ["N", 0.0244, 0.6947, 0.1282], ["N", 0.8252, 0.5292, 0.2102], ["Si", 0.782, 0.3862, 0.1901], ["N", 0.6761, 0.2161, 0.7898], ["Al", 0.5023, 0.8981, 0.386], ["Si", 0.719, 0.2424, 0.3632], ["Al", 0.4165, 0.3233, 0.936], ["Si", 0.708, 0.0899, 0.1439], ["Si", 0.9411, 0.7696, 0.2409], ["N", 0.6913, 0.152, 0.018], ["Si", 0.9232, 0.1783, 0.5078], ["N", 0.5931, 0.7504, 0.5389], ["N", 0.6262, 0.9665, 0.1426], ["N", 0.6554, 0.8758, 0.3702], ["N", 0.0896, 0.265, 0.2641], ["N", 0.8439, 0.1785, 0.3883], ["N", 0.1689, 0.7785, 0.7214], ["N", 0.7282, 0.3841, 0.3311], ["Al", 0.6098, 0.2704, 0.0915], ["Si", 0.2103, 0.4117, 0.7988], ["N", 0.6462, 0.1905, 0.2363], ["N", 0.3544, 0.8815, 0.8785], ["Si", 0.7865, 0.2674, 0.7049], ["N", 0.9882, 0.0429, 0.4716], ["Al", 0.647, 0.626, 0.8803], ["N", 0.1397, 0.8705, 0.5174], ["N", 0.5257, 0.8082, 0.7264], ["N", 0.4958, 0.5943, 0.9117], ["N", 0.0513, 0.0787, 0.7112], ["N", 0.9924, 0.6855, 0.8791], ["N", 0.4592, 0.2768, 0.0725], ["N", 0.0049, 0.6939, 0.3441], ["N", 0.4427, 0.7566, 0.3248], ["N", 0.697, 0.6412, 0.7278], ["Si", 1.0, 0.2384, 0.1485], ["N", 0.4338, 0.0381, 0.3384], ["Si", 0.3493, 0.5452, 0.6128], ["N", 0.683, 0.9523, 0.6215], ["Si", 0.3233, 0.0241, 0.2461], ["Al", 0.5239, 0.1657, 0.3455], ["Si", 0.4892, 0.6724, 0.0383], ["N", 0.834, 0.0547, 0.8451], ["N", 0.3011, 0.5131, 0.7507], ["N", 0.9075, 0.4741, 0.9814], ["Al", 0.1603, 0.1747, 0.6585], ["N", 0.5715, 0.6427, 0.1552], ["N", 0.2651, 0.1663, 0.5489], ["N", 0.8316, 0.1479, 0.6249], ["N", 0.4311, 0.2921, 0.3204], ["N", 0.2851, 0.655, 0.5419], ["Si", 0.7784, 0.5198, 0.3553], ["Al", 0.2384, 0.3263, 0.5304], ["Al", 0.0969, 0.9385, 0.3876], ["N", 0.2028, 0.0333, 0.3322], ["Si", 0.0384, 0.765, 0.9964], ["N", 0.3596, 0.7051, 0.0827], ["Al", 0.0354, 0.9557, 0.605], ["Al", 0.9586, 0.5337, 0.1278], ["Al", 0.3061, 0.8413, 0.0273], ["N", 0.7125, 0.383, 0.6616], ["N", 0.2732, 0.35, 0.9114], ["N", 0.6271, 0.184, 0.4611], ["Si", 0.3662, 0.2761, 0.1853], ["Al", 0.0047, 0.3765, 0.6972], ["Si", 0.3401, 0.7644, 0.2154], ["N", 0.4891, 0.3762, 0.8131], ["Si", 0.1694, 0.7412, 0.576], ["N", 0.1623, 0.3317, 0.6806], ["Si", 0.5558, 0.8829, 0.6052], ["Si", 0.7572, 0.4843, 0.9874], ["Si", 0.6965, 0.1029, 0.8816], ["N", 0.4453, 0.5418, 0.3528], ["Al", 0.0036, 0.4188, 0.4541], ["Si", 0.5378, 0.635, 0.2945], ["N", 0.5486, 0.7977, 0.9722], ["N", 0.0293, 0.093, 0.1709], ["Si", 0.1082, 0.6408, 0.2503], ["Si", 0.9428, 0.6645, 0.4741], ["N", 0.289, 0.1486, 0.1792], ["N", 0.4524, 0.9476, 0.5346], ["N", 0.0764, 0.446, 0.8487]]}, "run_times": ["r²SCAN and HSE06 on the channel's crystal in our DFT code (8 atoms): 91 s on 16 vCPUs (AMD EPYC).", "melt, quench and vibrations of the glass with PET-MAD, 6 runs (132 atoms): 2,128 to 2,859 s each on 4 vCPUs (AMD EPYC).", "r²SCAN relaxation of the glass in our DFT code, 6 runs (132 atoms): 145 to 733 s each on 16 vCPUs (AMD EPYC, Intel Xeon).", "levels of the glass in our DFT code, once with HSE06 and twice with dielectric-dependent PBE0, 6 runs (132 atoms): 149 to 618 s each on 16 vCPUs (AMD EPYC, Intel Xeon).", "melt and quench of the insulator on the channel with PET-MAD, 10 runs (294 atoms): 868 to 2,334 s each on 16 vCPUs (AMD EPYC, Intel Xeon).", "r²SCAN relaxation of the stack in our DFT code, 10 runs (294 atoms): 242 to 517 s each on 16 vCPUs (Intel Xeon)."]}